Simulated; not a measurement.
{"formula": "Ti3Al", "space_group": "Pmmn", "property": "Bader charges", "method": {"name": "r²SCAN, with Bader's analysis of the density", "program": "our DFT code", "known_error": "In our tests on over 100 crystals, our DFT code's and VASP's mean charges of an element differed by 0.01 e in the median, and by about 0.3 e at most, in perchlorates, where our DFT code's match a calculation with all the electrons."}, "notes": ["A Bader charge is not an oxidation state: in a salt it's usually smaller, and in an alloy it also counts how the atoms share the space.", "Our own script averages the atoms' charges, and gives any maximum of the density on a bond between two like atoms of a non-metal or metalloid to those atoms.", "Electrons between the atoms, as in an electride, count as an atom's unless the density has a maximum there."], "caution": "The crystal's structure or ground state is in some doubt; see the notes after the results.", "structure": {"origin_choice": 2, "cell": {"a": 4.642, "b": 5.589, "c": 5.149}, "sites": [["Ti", "2a", 0.25, 0.25, 0.1387], ["Ti", "4e", 0.25, 0.0024, 0.6524], ["Al", "2b", 0.25, 0.75, 0.1644]], "relaxed_in": "r²SCAN", "starting_structure": "a calculated one from the Open Quantum Materials Database"}, "values": {"mean_charges_e": {"Ti": 0.45, "Al": -1.34}, "mean_basin_volumes_Å3": {"Ti": 14.9, "Al": 22.2}}, "ground_state": {"method": "r²SCAN", "program": "our DFT code", "energy_above_hull_meV_per_atom": 13, "magnetic_order": "antiferromagnetic"}, "notes_on_the_results": {"notes": ["The remaining notes are on the crystal's structure and ground state.", "The crystal lies 13 meV per atom above another structure of this formula, one from the Materials Project in space group P6_3/mmc.", "DFT often gives a metal weak moments that the real one lacks, so this one's may not be real."]}, "run_times": {"this_property": ["Our DFT code, r²SCAN single point with Bader charges (8 atoms, 672 k-points, spin-polarised): 65 s on 16 vCPUs (AMD EPYC)."]}}